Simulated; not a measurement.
{"formula": "CsCdScO3", "space_group": "Cmcm", "property": "electric field gradients and quadrupole couplings", "method": {"name": "r²SCAN", "program": "dft", "known_error": "In our tests on 74 crystals, 83 quadrupole couplings of various elements lay typically 10% from the measured ones, and within 25% four times in five, though small ones can be far off."}, "notes": ["The gradients are for atoms at rest. Vzz is the tensor's principal value of largest size. A coupling is the size of eQVzz/h, for the isotope's tabulated quadrupole moment Q (Stone, IAEA, INDC(NDS)-0833, 2021). A site's number counts its element's sites in the structure's order.", "The remaining notes are on the crystal's structure and ground state.", "The gap in r²SCAN is typically 20 to 30% too narrow, by our tests."], "caution": "Some of these results are doubtful; see the notes after them.", "values": {"sites": {"Cs": {"Vzz_1e21_V_per_m2": 17.3, "asymmetry": 0.03, "isotope": "133Cs", "quadrupole_coupling_size_MHz": 1.43, "highest_NQR_line_MHz": 0.307}, "Cd": {"Vzz_1e21_V_per_m2": 2.47, "asymmetry": 0.85}, "Sc": {"Vzz_1e21_V_per_m2": -1.26, "asymmetry": 0.65, "Vzz_axis": "along c", "isotope": "45Sc", "quadrupole_coupling_size_MHz": 6.71, "highest_NQR_line_MHz": 1.37}, "O1": {"Vzz_1e21_V_per_m2": 4.99, "asymmetry": 0.01, "isotope": "17O", "quadrupole_coupling_size_MHz": 3.09, "highest_NQR_line_MHz": 0.927}, "O2": {"Vzz_1e21_V_per_m2": -2.77, "asymmetry": 0.32, "isotope": "17O", "quadrupole_coupling_size_MHz": 1.71, "highest_NQR_line_MHz": 0.504}}}, "structure": {"cell": {"a": 5.956, "b": 11.176, "c": 5.93}, "sites": [["Cs", "4c", 0, 0.2428, 0.25], ["Cd", "4c", 0, 0.926, 0.25], ["Sc", "4c", 0, 0.5587, 0.25], ["O", "4c", 0, 0.7305, 0.25], ["O", "8e", 0.2683, 0, 0]], "relaxed_in": "r²SCAN", "starting_structure": "a calculated one from the Alexandria database"}, "ground_state": {"method": "r²SCAN", "program": "dft", "energy_above_hull_meV_per_atom": 10, "magnetic_order": "none"}, "notes_on_the_results": {"notes": ["Where the asymmetry is near 1, Vzz's sign and axis say little."]}, "run_times": {"this_property": ["r²SCAN single point with electric field gradients (12 atoms, 200 k-points): 20 s on 4 vCPUs (Intel Xeon)."]}}